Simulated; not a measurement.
{"fragment": "CH2", "formula": "CH2", "covered_by": "C*, 17 in the cell, or 12.1 a nm²", "face": "Al₃Ti(110)", "about": "Part of a network of reactions for the thermal atomic layer deposition of Al3Ti on itself. The slab was cut from the crystal at rev-vdW-DF2's lattice (a = 3.833, c = 8.610 Å), and is 8.1 Å thick, with its lowest 57% of atoms held and Al outermost. In rev-vdW-DF2 it had the lowest surface energy of 23 endings of 9 low-index faces that aren't polar, each in its smallest cell, at chemical potentials midway between those of the film's equilibria with its two neighbouring solids. In rev-vdW-DF2's tests of this slab with Cl, CO and an adatom, a finer k-mesh than the energies' moved an energy of adsorption by up to 0.03 eV (1.9%), a wider cell (where the site was the same) by 0.007 eV (0.5%), and more held layers by 0.07 eV (4.5%), where the percentages are of those energies' mean size.", "method": "Plane-wave PAW DFT in our DFT code. rev-vdW-DF2 made the structures and vibrations, from starts that learned potentials proposed, and r²SCAN+rVV10, optB88-vdW and RPBE are single points on those structures. optB88-vdW is close kin to rev-vdW-DF2, so their agreement shows little. RPBE has no dispersion, so it binds large fragments too weakly, to the slab and to each other. A star marks what is adsorbed. Energies are electronic, with no zero-point energy unless they say so. PET-MAD ran with D3 dispersion. The slab is Al66Ti18, with its lowest 48 atoms held, in a cell of 1.40 nm² by 25 Å, with a dipole correction. Its k-mesh is 2×2 shifted for structures and 3×3 shifted for energies, which are extrapolated from a Gaussian smearing of 0.2 eV. Each energy had a search for lower electronic states. rev-vdW-DF2's also tested for a magnet, and the other methods have spin only where it found one. In a bond or a structure the slab's atoms are marked (s) and the layer's (l), and z is from the slab's highest atom under the layer alone. Atoms count as bonded within 1.22 times the sum of their covalent radii plus 0.1 Å, and hollows of different stacking aren't told apart. Wavenumbers are with the slab held still, so by the reduced mass the stretch of a bond to one of its atoms is too low, by up to about half where that atom is much the lighter. The layer is held still too, so the stretch of a heavy atom's bond to one of its light atoms can be several times too low. The layer's copies are spectators, and whatever the equation names is added to them. Every structure has that same count, which stay whole on the slab but are arranged anew, and its energy is taken against the layer alone, as its own search arranged it, which needn't be the lowest way. What is added can squeeze the spectators into the rest of a small cell, which can cost more than on a wide face at this coverage. Only a metal atom that is added, bare or in a complex, may bond to spectators, and not if one of its ligands is their like. Any other bond to one counts as another species, and so as another step. Whether such a layer would form, or last at a process's temperature, isn't tested here.", "the_layer_alone_in_rev-vdW-DF2": {"copies_by_their_bonds": {"C to 4 Al and 1 Ti": 8, "C to 3 Al and 1 Ti": 6, "C to 4 Al and 2 Ti": 2, "C to 3 Al and 2 Ti": 1}, "copies_under_a_slab_atom": 11, "it_rebuilds_the_face": "It moves atoms of the slab by up to about 1.6 Å."}, "known_errors": ["Against 9 binding energies of H, O and small molecules on Ru, Rh and Ir, derived from measurements, the mean absolute error was 0.33 eV (29% of the mean size) in rev-vdW-DF2, 0.49 (43%) in r²SCAN+rVV10, 0.33 (29%) in optB88-vdW and 0.29 (25%) in RPBE. In rev-vdW-DF2, all of them were too strong. RPBE's error is mostly that of NH₃ and two alkanes, which it binds too weakly or not at all. In rev-vdW-DF2, 7 differences between them of over 0.2 eV (0.61 on average) were 25% off, and 100% had the right sign. So rev-vdW-DF2 missed our pass mark (0.2 eV and 25%, with differences under 50% off and 85% right in sign). Trends between faces are barely tested. No measured case had a halogen, a precursor or a large ligand, or was on Mo or a compound.", "That check is of clean faces. Among spectators only two values were checked, water's binding among O on Ru and CO's barrier to burning among O on Rh (with 0.44 of a layer, against the measured 0.5), and the mean absolute error was 0.18 eV (20% of the mean size) in rev-vdW-DF2, 0.33 (37%) in r²SCAN+rVV10, 0.18 (21%) in optB88-vdW and 0.27 (30%) in RPBE. These are too few for a pass.", "A lower arrangement may exist. A fragment that is no step's reactant has seldom had such a start.", "Of 161 random states and tops on covered faces, a search twice as long from another seed found one lower by over 0.1 eV for 29 (18%), by 1.12 eV at most, and only a higher one for 25. It found one for 1 of the 2 that had none.", "In 14 random cases with no spin in the narrower cells, VASP's r²SCAN+rVV10 gave the saddles' heights over their two ends within 0.008 eV of this program's on average (1.0% of their mean size), and 0.04 eV at worst."], "search": "The learned potential PET-MAD relaxed 124 starts, and then 128 changes to the lowest. Some were set aside, as two spectators came within bonding distance (64 starts); it bonded to a spectator (7 starts); one of the slab's atoms left its site (6 starts). Another learned potential relaxed the lowest again. DFT relaxed 2 of the proposed structures.", "reaction": "CH4(g) → CH2* + H2(g)", "its_energy_eV": {"clean": {"rev-vdW-DF2": 0.82, "r²SCAN+rVV10": 0.89, "optB88-vdW": 0.77, "RPBE": 1.25}}, "in_rev-vdW-DF2": {"bonded": "C to 2 Al", "bonded_on_the_clean_face": "C to 2 Al and 1 Ti", "bonds_to_the_slab_Å": {"C1–Al(s)": [1.98, 2.0]}, "own_bonds_Å": {"C1–H2": 1.1, "C1–H3": 1.1}, "bader_charge_e": "not given, as its basins were doubtful", "work_function_eV": {"the_layer_alone": 4.15, "with_it": 4.11}, "wavenumbers_cm-1": "154 471 505 542 793 821 1319 2932 2997", "to_the_nearest_spectators_Å": ["C1–C(l) 3.09", "H3–C(l) 3.40", "C1–C(l) 3.47"]}, "doubts": ["Some of these results are doubtful; see the notes after them."], "notes_on_the_results": {"doubts": ["CH2*, with the layer, moves an atom of the slab by about 2.19 Å, so it doesn't simply lie on the face as that was cut.", "In rev-vdW-DF2 1 of 2 starts of CH2* didn't stay as they were. The lowest of those moved an atom of the surface by 2.3 Å, 0.18 eV below the given state, which may be short-lived."]}, "run_times": ["a search for a fragment's layers with the learned potential PET-MAD (108 atoms): 3,898 s on 16 vCPUs (AMD EPYC).", "anneals by molecular dynamics, and relaxations with a learned potential, and not DFT (101 atoms): 121 s on one shared H100.", "relaxations with a learned potential, and not DFT, 2 runs (101 to 104 atoms): 1 to 2 s each on one shared H100.", "rev-vdW-DF2 relaxation of a slab in our DFT code, 7 runs (101 to 104 atoms): 63 to 143 s each on 16 vCPUs (AMD EPYC, Intel Xeon).", "rev-vdW-DF2 single point on a slab in our DFT code, with a search for lower electronic states, 6 runs (101 to 104 atoms): 27 to 310 s each on 16 vCPUs (AMD EPYC, Intel Xeon).", "a search for a fragment's poses with the learned potential PET-MAD (87 atoms): 154 s on 16 vCPUs (AMD EPYC).", "a search for a fragment's poses among spectators with the learned potential PET-MAD (104 atoms): 1,609 s on 16 vCPUs (AMD EPYC).", "r²SCAN+rVV10 single point on a slab in our DFT code, with a search for lower electronic states, 3 runs (101 to 104 atoms): 111 to 480 s each on 16 vCPUs (AMD EPYC, Intel Xeon).", "optB88-vdW single point on a slab in our DFT code, with a search for lower electronic states, 3 runs (101 to 104 atoms): 45 to 164 s each on 16 vCPUs (AMD EPYC, Intel Xeon).", "RPBE single point on a slab in our DFT code, with a search for lower electronic states, 3 runs (101 to 104 atoms): 31 to 78 s each on 16 vCPUs (AMD EPYC, Intel Xeon).", "rev-vdW-DF2 force constants of an adsorbate by finite differences in our DFT code (104 atoms): 771 s on 16 vCPUs (Intel Xeon)."]}